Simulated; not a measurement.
{"material": "amorphous Sb₂₇Ge₁₇Se₅₆", "nominal_atomic_percent": {"Ge": 17.0, "Sb": 27.0, "Se": 56.0}, "how_its_cells_were_made": "A learned potential (a NEP) cooled 6 melts of about 100 atoms (starting temperature 1200 K) at 0.7 K/ps, under 0.3 GPa, and another, PET-MAD, annealed them. VASP, in r²SCAN+rVV10 without spin, then relaxed each glass's atoms and volume at 0 K. The melts were cooled under a load, which was chosen to bring six trial glasses near their measured densities. So fast a quench leaves more disorder than a real glass has, and the composition may really crystallise or unmix.", "cell": "Number 1 of 6. One cell's values scatter about the glass's.", "atoms_in_the_cell": {"Ge": 17, "Sb": 26, "Se": 55}, "structure": {"method": "A learned potential's quench, last relaxed in r²SCAN+rVV10 by our DFT code.", "cubic_cell_side_angstrom": 14.207, "positions_angstrom": {"Ge": [[6.51, 1.99, 13.47], [7.8, 9.05, 0.8], [5.36, 5.88, 12.83], [9.25, 6.62, 7.55], [8.41, 10.3, 11.58], [10.24, 2.13, 0.52], [6.29, 7.13, 5.08], [2.26, 12.09, 11.84], [13.3, 1.98, 13.06], [10.25, 5.7, 0.34], [12.25, 2.94, 5.94], [4.98, 9.24, 3.03], [14.18, 6.49, 1.54], [12.52, 6.85, 5.94], [10.76, 14.14, 7.15], [3.6, 2.04, 6.16], [3.86, 7.26, 4.21]], "Sb": [[5.53, 1.03, 3.14], [6.12, 4.53, 8.99], [5.82, 0.62, 11.28], [13.25, 9.55, 2.78], [6.82, 4.77, 2.25], [5.53, 12.67, 1.74], [0.09, 11.25, 10.53], [8.55, 10.7, 7.54], [12.16, 12.98, 4.12], [8.43, 3.76, 10.49], [9.82, 13.27, 12.79], [5.27, 13.17, 8.34], [0.15, 9.32, 12.84], [11.98, 8.4, 9.42], [6.22, 11.53, 5.99], [3.9, 8.89, 9.94], [1.67, 4.8, 6.78], [13.35, 2.74, 2.45], [1.74, 5.72, 10.99], [2.33, 4.08, 1.07], [4.24, 2.65, 9.97], [9.49, 11.4, 1.06], [0.4, 0.46, 10.21], [2.19, 10.86, 6.73], [0.01, 12.78, 0.61], [11.73, 3.56, 8.6]], "Se": [[2.21, 11.47, 14.16], [14.15, 2.92, 10.82], [3.56, 4.11, 12.17], [7.04, 10.43, 9.64], [7.21, 9.14, 4.07], [4.33, 11.22, 11.08], [2.7, 13.13, 7.84], [7.49, 11.99, 13.04], [3.24, 0.66, 4.27], [4.54, 6.01, 2.18], [12.58, 10.78, 0.13], [3.88, 4.31, 5.54], [10.74, 10.85, 3.61], [9.95, 3.86, 2.05], [11.92, 7.09, 1.88], [13.15, 6.31, 8.18], [10.45, 8.0, 6.02], [11.38, 0.99, 9.16], [5.6, 1.44, 7.33], [10.35, 1.51, 5.42], [8.54, 13.32, 7.35], [4.49, 9.69, 6.82], [11.79, 0.57, 1.41], [7.36, 5.01, 4.73], [8.47, 6.83, 1.76], [1.28, 1.69, 1.37], [7.42, 4.21, 13.0], [10.55, 11.15, 11.2], [2.43, 0.25, 11.87], [14.17, 8.28, 5.15], [4.66, 1.98, 0.79], [3.08, 5.93, 8.7], [1.32, 8.42, 1.58], [14.02, 1.76, 4.78], [12.72, 7.54, 11.73], [5.37, 9.33, 0.66], [0.26, 5.13, 13.81], [1.67, 2.29, 7.56], [4.04, 11.43, 3.46], [8.26, 8.26, 12.73], [9.7, 7.25, 9.8], [12.39, 12.47, 6.7], [11.0, 2.86, 12.64], [8.14, 1.2, 10.34], [13.09, 13.63, 12.14], [8.23, 0.81, 0.49], [7.05, 7.5, 7.37], [0.33, 11.94, 3.36], [11.9, 4.92, 4.63], [2.79, 7.87, 12.12], [9.44, 4.24, 7.32], [6.05, 6.56, 10.6], [0.92, 4.98, 3.16], [1.41, 9.48, 8.95], [7.87, 12.42, 2.87]]}}, "density": {"method": "The volume that VASP's r²SCAN+rVV10 gave after the learned potential's quench.", "known_error": "It was about 4% under the measured density in 32 chalcogenide glasses and films.", "g_per_cm3": 5.06}, "thermal_conductivity": {"method": "Calculated by the harmonic theory of Allen and Feldman, in r²SCAN+rVV10 without spin, by our plane-wave PAW DFT code. That relaxed the cell's atoms again at its volume, to 0.003 eV/Å, and found its force constants by perturbation theory, at 300 eV and Γ. They were interpolated to 4×4×4 wavevectors, with the long-ranged forces of the Born charges. A mode's diffusivity sums its couplings to the others by the heat flux, and we gave that sum's delta function a Gaussian's standard deviation of 0.37 meV, which is four spacings of the lower half of the modes. The modes have Bose–Einstein statistics, and the structure is frozen at every temperature. Anharmonicity, the long free paths of sound waves, any electrons' heat and a film's interfaces are left out.", "known_error": "It usually reads low, and it failed its check on changes. For about 35 chalcogenide glasses and films at room temperature, it gave a median of about 0.75 of the measured value, and 0.6 to 1.15 for eight in ten. Most bulk selenides read about 0.7, as did Ge₂Sb₂Te₅, the best-measured film, while one laboratory's films and two Te-rich glasses mostly read high. It followed the changes among bulk Ge–Ga–Se glasses, but among like tellurides it did worse than assuming none. Other temperatures are unchecked, and many such glasses soften or crystallise below 600 K.", "at_300_k_w_per_m_k": 0.161, "along_x_y_and_z_at_300_k_w_per_m_k": [0.141, 0.184, 0.158], "by_temperature_w_per_m_k": {"100 K": 0.146, "150 K": 0.155, "200 K": 0.158, "250 K": 0.16, "300 K": 0.161, "400 K": 0.162, "500 K": 0.163, "600 K": 0.163}}, "dielectric_response": {"method": "Perturbation theory in r²SCAN+rVV10 by our DFT code, on one shifted k-point, with the ions' part from the harmonic modes at Γ. One soft mode can dominate that part in a cell.", "known_error": "These weren't checked against measurements, and defect levels in a quenched cell's gap can inflate them. In 99 chalcogenide cells the electronic constant was a median 6% above that of a method in VASP, and the static one 9%. In this cell, the program warned that the k-points may be too few for this response.", "electronic_dielectric_constant": 11.1, "static_dielectric_constant": 22.4, "mean_born_charges_e": {"Ge": 2.37, "Sb": 2.68, "Se": -2.0}}, "run_times": ["r²SCAN+rVV10 relaxation, perturbation theory with a field and Allen–Feldman sums in our DFT code (98 atoms): 1,120 s on 16 vCPUs (AMD EPYC)."]}